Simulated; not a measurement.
{"formula": "Y2Rh3Ge5", "space_group": "Ibam", "property": "relaxed structure and formation energy", "method": {"name": "r²SCAN", "program": "dft", "known_error": "On alloys and other crystals with few anions or none in our tests, it missed measured formation enthalpies by 0.05 eV per atom and volumes by 1.5% on average. Its competing phases and elements may have used one too. Put on one zero, their energies agreed within 0.13 meV per atom in nine of ten, but about one magnetic run in fifty ended in another state."}, "notes": ["A learned potential took the relaxation's first steps, and DFT finished it. No distortion of lower symmetry was looked for, except any that an order of spins or orbitals brings, so the crystal may be unstable against one.", "The hull is built from a list of measured and predicted phases of these elements, in the same method. Most of those were relaxed by a learned potential and then loosely by DFT, which in a few left the potential's cell as it was.", "In our tests the cohesive energies of 22 transition metals missed by 0.4 eV per atom on average, and a compound carries its elements' errors in proportion.", "The states at the Fermi level are averaged over about 0.1 eV.", "A label such as Rh1 counts that element's sites, in the structure's order.", "The formation energy is relative to hcp Y (ferromagnetic in r²SCAN, unlike the real metal; the moments lower it by about 40 meV per atom), fcc Rh and diamond Ge."], "caution": "Some of these results are doubtful; see the notes after them.", "structure": {"cell": {"a": 10.056, "b": 11.852, "c": 5.95}, "sites": [["Y", "8j", 0.2289, 0.3657, 0], ["Rh", "4a", 0, 0, 0.25], ["Rh", "8j", 0.1069, 0.6419, 0], ["Ge", "4b", 0.5, 0, 0.25], ["Ge", "8g", 0, 0.2207, 0.25], ["Ge", "8j", 0.1629, 0.098, 0]], "relaxed_in": "r²SCAN", "before_relaxation": {"source": "a calculated one from the Materials Project", "space_group": "C2/c", "cell": {"a": 11.574, "b": 12.084, "c": 5.953, "beta": 119.02}, "sites": [["Y", "8f", 0.2287, 0.1363, 0.2328], ["Rh", "4e", 0, 0.5015, 0.25], ["Rh", "8f", 0.1027, 0.1423, 0.6169], ["Ge", "4e", 0, 0.0072, 0.25], ["Ge", "4e", 0, 0.2777, 0.25], ["Ge", "4e", 0, 0.7132, 0.25], ["Ge", "8f", 0.1666, 0.4037, 0.1666]]}}, "values": {"formation_energy_eV_per_atom": -0.837, "energy_above_hull_meV_per_atom": 0, "cohesive_energy_eV_per_atom": 5.23, "band_gap_eV": 0.0, "states_at_fermi_level_per_eV_per_atom": 0.46, "unenhanced_sommerfeld_coefficient_mJ_per_K2_per_mol_of_atoms": 1.08, "density_g_per_cm3": 7.96, "volume_Å3_per_atom": 17.73, "magnetic_order": "ferromagnetic", "kind_of_order_is_decided_in_this_method": false, "net_moment_μB_per_formula_unit": 0.13, "dimensions_of_bonding": 3, "is_polar": false, "nearest_neighbours_Å": {"Rh–Ge": 2.37, "Y–Ge": 2.96}, "neighbours": {"Y": "10 Ge at 2.96 to 3.27 Å and 4 Rh (1 at 3.12, 2 at 3.22 and 1 at 3.38 Å)", "Rh1": "6 Ge (4 at 2.50 and 2 at 2.62 Å) and 2 Rh at 2.98 Å", "Rh2": "5 Ge (1 at 2.37, 2 at 2.45 and 2 at 2.49 Å) and 4 Y (1 at 3.12, 2 at 3.22 and 1 at 3.38 Å)", "Ge1": "4 Rh at 2.49 Å, 2 Ge at 2.98 Å and 4 Y at 3.17 Å", "Ge2": "3 Rh (2 at 2.45 and 1 at 2.62 Å), 2 Ge at 2.65 Å and 4 Y (2 at 3.23 and 2 at 3.27 Å) [2 more Ge at 2.98 Å]", "Ge3": "3 Rh (1 at 2.37 and 2 at 2.50 Å), 2 Ge at 2.65 Å and 4 Y (1 at 2.96, 2 at 3.20 and 1 at 3.24 Å)"}, "lowest_mixture_of_other_formulas": [{"formula": "YRh2Ge2", "space_group": "I4/mmm", "share_of_atoms": 0.5, "formation_energy_eV_per_atom": -0.955, "structure_is_from": "the Materials Project"}, {"formula": "YRhGe2", "space_group": "Immm", "share_of_atoms": 0.4, "formation_energy_eV_per_atom": -0.895, "structure_is_by_analogy": true}, {"formula": "Ge", "share_of_atoms": 0.1}], "energy_above_that_mixture_meV_per_atom": -1}, "notes_on_the_results": {"notes": ["The crystal's relaxation began in space group C2/c with 20 atoms in the primitive cell, and ended within 0.03 Å of the higher symmetry of space group Ibam.", "Another structure of this formula, one from the Materials Project in space group C2/c, is level with the crystal, and has nearly the same volume.", "The relaxed crystal is itself among the listed phases, one built by analogy with a form of Ce₂Rh₃Ge₅.", "The magnetic order is undecided, since the lowest states are too close to rank with confidence. DFT often gives a metal weak moments that the real one lacks, so this one's may not be real."]}, "run_times": {"relaxation_and_ground_state": ["The learned potential PET-MAD, first guess at the structure, which DFT may not use (20 atoms): 10 s on 4 vCPUs (Intel Xeon).", "r²SCAN single point (20 atoms, 32 k-points, spin-polarised): 34 s on 4 vCPUs (AMD EPYC).", "r²SCAN single point, 10 runs (light settings): from 10 s (20 atoms, 90 k-points) to 2.6 min (40 atoms, 48 k-points, spin-polarised) on 16 vCPUs (AMD EPYC), summing to 8.8 min.", "r²SCAN relaxation, 4 runs (20 atoms): from 61 s (288 k-points, 6 steps) to 2.6 min (288 k-points, spin-polarised, 6 steps) on 16 vCPUs, summing to 6.5 min.", "r²SCAN single point with band energies (20 atoms, 288 k-points, bands at 188 k-points, spin-polarised): 1.9 min on 16 vCPUs (AMD EPYC).", "Together these used 4.6 vCPU-hours."]}}